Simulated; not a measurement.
{"formula": "Fe5Si3", "space_group": "P6_3/mcm", "property": "dilute substitutional solute", "of": {"solute": "Ga"}, "method": {"name": "r²SCAN supercell, relaxed in a fixed cell and corrected for its strain", "program": "dft", "known_error": "In pure non-magnetic metals, plain r²SCAN missed 22 measured heats of solution by 0.13 eV on average and up to 0.5, 32 changes of volume by 0.6 Å³ and up to 3.8, with transition metals' the worst, and 18 bindings with a vacancy by 0.07 eV and up to 0.2, and all three heats at saturation were 0.3 to 0.7 eV too high; no compound was checked; no magnet was checked in this functional."}, "notes": ["One atom of Ga took the place of one of Si or Fe in an antiferromagnetic supercell of 64 atoms that repeats every 8.2 Å, and the atoms were relaxed in the fixed cell. Each of five unlike sites was calculated.", "An element's sites are numbered in the order in which the structure lists them.", "The remaining notes are on the crystal's structure and ground state.", "r²SCAN puts the magnetic metals Cr, Fe and Co too low in energy beside many of their compounds, so one that has been made can seem unstable, most of all where that element is among its competing phases.", "r²SCAN can give a metal moments that are too large, or that the real one lacks, and can choose the wrong order."], "caution": "Some of these results are doubtful; see the notes after them.", "structure": {"cell": {"a": 6.72, "c": 4.671}, "sites": [["Fe", "4d", "1/3", "2/3", 0], ["Fe", "6g", 0.2343, 0, 0.25], ["Si", "6g", 0.6011, 0, 0.25]], "relaxed_in": "r²SCAN", "starting_structure": "a measured one from the Crystallography Open Database"}, "values": {"heat_of_solution_from_its_element_eV": null, "heat_of_solution_at_saturation_eV": null, "change_of_volume_Å3_per_solute_atom": null}, "ground_state": {"method": "r²SCAN", "program": "dft", "energy_above_hull_meV_per_atom": 6, "magnetic_order": "antiferromagnetic"}, "notes_on_the_results": {"notes": ["With the Ga on Si, a check fails. The crystal itself has a lower form, into which the defect lets it relax. With the atom put back, the supercell of 64 atoms relaxes to 3 meV per atom under the crystal, or 0.22 eV in all. There Fe has moved furthest, by 0.19 Å, and to within 0.1 Å the space group is Pmn2_1. In a metal, so small a gain may come from the sampling of k-points. So the numbers below are only as calculated, and none counts as a value.", "Its heat of solution on Si is 0.34 eV, counted from α-Ga (space group Cmce). That is for the growth of the host that favours the solute most, with a chemical potential, counted from the element at 0 K, of −0.39 eV for Si, in equilibrium with solid Fe₃Si from our own calculations and solid FeSi from the Materials Project. The heat would be 0.49 eV on Si, 0.87 eV on Fe2, 1.10 eV on Fe2 and 1.64 eV on Fe1, in the growth that favours each. At saturation the heat on Si is 0.42 eV, with chemical potentials, counted from the elements at 0 K, of −0.08 eV for Ga and −0.39 eV for Si, in equilibrium with solid Fe₃Si from our own calculations, solid FeSi from the Materials Project and solid FeGa₃ from the Materials Project. That heat depends on how stable solid Fe₃Si really is, for which only a predicted structure was used. The higher the heat at saturation, the less dissolves.", "With the Ga on Si, relaxing moves the nearest atoms: 9 Fe by between 0.03 Å inwards and 0.26 Å outwards; 2 Si by 0.02 Å outwards. The Ga ends 0.12 Å off the site, and as nearest neighbours has 9 Fe at 2.37 to 2.66 Å and 2 Si at 2.68 Å. By the cell's stress and the host's bulk modulus, each atom of Ga would swell the crystal by 4.3 Å³, or 38% of a mean atom's volume. The solute is set against the supercell relaxed without it, which lies 0.13 eV under the undistorted crystal. The Ga has next to no moment.", "On Fe2 the Ga would change the volume by +1.0 Å³, ends 0.57 Å off the site, and has 6 Fe at 2.38 to 2.74 Å and 2 Si at 2.46 Å. On Fe2 it would change the volume by +1.2 Å³, ends 0.51 Å off the site, and has 4 Si at 2.41 to 2.86 Å and 6 Fe at 2.46 to 2.71 Å. On Fe1 it would change the volume by +2.8 Å³, and has 2 Fe at 2.29 Å and 6 Si at 2.50 Å.", "No site between the atoms was calculated. Each cell was relaxed again after the Ga had been pushed 0.3 Å off its place, so that no symmetry could hold it. That lowered the cell's energy by 0.14 eV for the lone Ga on Si, and the results above are for that form. A lower form may still have been missed. Zero-point motion and the entropy of vibrations are left out.", "The remaining notes are on the crystal's structure and ground state.", "In its magnetic order, a distortion strains the crystal by up to 1.2% and shifts atoms by up to 0.09 Å, which is averaged out in the structure that is given."]}, "run_times": {"this_property": ["Choice of a supercell: 1 s on 16 vCPUs (AMD EPYC).", "r²SCAN single point, 14 runs (spin-polarised): from 49 s (32 atoms, 490 k-points) to 10 min (64 atoms, 245 k-points) on 16 vCPUs (AMD EPYC), summing to 83 min.", "r²SCAN relaxation in a fixed cell, 16 runs (64 atoms, 24 k-points, spin-polarised): from 1.9 min (5 steps) to 5.2 min (12 steps) on 16 vCPUs (AMD EPYC), summing to 51 min.", "Together these used 36 vCPU-hours.", "Its runs, timed or not, include those on the perfect crystal, but not any shared ones behind its elements' energies and its competing phases."]}}